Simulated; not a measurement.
{"formula": "FeNi5Zn2", "space_group": "I4/mmm", "property": "magnetic moments under pressure", "method": {"name": "r²SCAN, from cells of slightly less and more volume with the shape and atoms relaxed, at 0 K", "program": "dft", "known_error": "In our tests of r²SCAN on three strongly magnetic metals, the net moment's fall with pressure was within 12% of the measured one in two of them, but three times too small in YFe₂, and in 29 crystals whose d ln m/d ln V was 1 or more, another meta-GGA found no magnetic order in half, and typically differed by a factor of two in the rest."}, "notes": ["The remaining notes are on the crystal's structure and ground state.", "r²SCAN puts the magnetic metals Cr, Fe and Co too low in energy beside many of their compounds, so one that has been made can seem unstable, most of all where that element is among its competing phases.", "r²SCAN can give a metal moments that are too large, or that the real one lacks, and can choose the wrong order."], "values": {"log_moment_slope_with_log_volume": 0.57, "hydrostatic_bulk_modulus_GPa": 185}, "structure": {"cell": {"a": 3.632, "c": 13.642}, "sites": [["Fe", "2a", 0, 0, 0], ["Ni", "2b", 0, 0, 0.5], ["Ni", "8g", 0, 0.5, 0.1214], ["Zn", "4e", 0, 0, 0.2503]], "relaxed_in": "r²SCAN", "starting_structure": "a calculated one from the Alexandria database"}, "ground_state": {"method": "r²SCAN", "program": "dft", "energy_above_hull_meV_per_atom": 30, "magnetic_order": "antiferromagnetic"}, "notes_on_the_results": {"notes": ["With 2% less and more volume (steps of 0.02 in ln V), and the shape and atoms relaxed, in the same magnetic order, the pressure changes by +3.87 and −3.51 GPa, which is a bulk modulus of 185 GPa. Each 1% of volume changes a by 0.34% and c by 0.31%.", "The integral of the spin density's size, which is 0.88 μB per atom, changes by −1.14% when squeezed and by +1.13% when stretched, so d ln m/d ln V is 0.57."]}, "run_times": {"this_property": ["r²SCAN relaxation in a fixed cell, 7 runs (16 atoms, 484 k-points, spin-polarised): from 18 s to 45 s (both of those: 3 steps) on 16 vCPUs, summing to 3.8 min."]}}